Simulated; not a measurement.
{"material": "RhPb", "space_group": "P6/mmm (191)", "method": "Plane-wave PAW DFT in our DFT code, on a perfect, fully ordered crystal, which may really be disordered, or stable only at another pressure or temperature. The main method, r²SCAN, relaxed it at 0 K within its space group, and searched its primitive cell for a lower electronic or magnetic state. Its Fermi surface is in r²SCAN, PBEsol, LAK (the meta-GGA of Lebeda, Aschebrock and Kümmel), HSE06 and r²SCAN with spin–orbit coupling, all from that structure and any moments, with no further search. Spin–orbit coupling is left out unless it's named. The interpolated bands were cut into sheets at a row of energies, for a thermal mean at 295 K, and Chambers's formula was summed over the electrons' semiclassical orbits on them, without magnetic breakdown. Except in any section on phonons, the scattering isn't calculated. Every state is assumed to have either the same mean free path λ or the same relaxation time, whose size then cancels from the weak-field Hall coefficient.", "definitions": "The Hall tensor R is that of E = (R B) × J, and is negative for electrons. Its mean is a third of its trace. The Hall density is 1/|eR|, from that mean, and counts the carriers only for a single round pocket. ρλ is the resistivity times an equal path, and its mean is that of the mean conductivity. The Hall mobility is the size of the mean R over the mean resistivity, so in an anisotropic metal it mixes directions. It's left out where the anisotropy is extreme, or puts it above the mobility for every choice of axes. The ballistic conductance is per area of the named plane. x lies along a, y in the plane of a and b, and z at right angles to both.", "tests": "Our tests, as shares of a Hall tensor's largest component (or of 0.5e-10 m³/C, if that is more), for assumed scattering: in the main method, finer meshes and sheets moved about 4,000 metals' tensors at 0 K by a median 0.3%, about one in 100 by over 10%, and the worst by 56%. Our own sum over the triangles stands in for the orbits where the usual sheets failed, where ρλ differs over tenfold between directions, or where the tensors at 0 and 295 K lie very far apart. In PBEsol, VASP with BoltzTraP2 repeated 131 cells of up to 8 atoms within a median 2.5% for equal paths and 5% for equal times, though a tenth were over about 20% off, and the worst 73%. The finer settings moved the mean transverse magnetoresistance at 100 T nm by a median 0.3% of itself and up to 20%, where it's over 0.001%. HSE06's k-mesh is twice as coarse as the others', and neither it nor the phonons' meshes were tested.", "lab_check": "Our Hall coefficients missed their lab check, which was fixed beforehand for equal paths. In 15 nonmagnetic compounds at room temperature, two of them silicides and none an aluminide, the main method's differed from the measured ones by a median 59%, with one sign wrong, and 5 of 14 elements' signs were wrong too. For equal times the compounds' differed by 57%, with no sign wrong. With the phonons' own scattering they differed by 39%, with no sign wrong, in the 14 that gave a value. Most of the measurements are of films or were read off figures, and three doubtful ones were left out. Other studies of three of our worst misses, which we looked for only afterwards, differ from those used by up to tenfold and lie nearer to ours, so these figures may overstate our errors up to twofold.", "series": ["The Pb–Rh system: Hall coefficients"], "doubts": ["Some of these results are doubtful; see the notes after them."], "with_the_phonons'_scattering": "Its phonons weren't calculated, so its stability is unchecked too.", "Hall_coefficient_at_295_K_for_assumed_scattering_1e-10_m3_C": {"r²SCAN": {"equal_mean_free_paths": {"field along a": 0.225, "field along c": -23.9, "mean": -7.82}, "equal_relaxation_times": {"field along a": 2.79, "field along c": -12.2, "mean": -2.2}}, "PBEsol": {"equal_mean_free_paths": {"field along a": 0.153, "field along c": -23.1, "mean": -7.61}, "equal_relaxation_times": {"field along a": 2.56, "field along c": -12.3, "mean": -2.4}}, "LAK": {"equal_mean_free_paths": {"field along a": 0.248, "field along c": -24.6, "mean": -8.05}, "equal_relaxation_times": {"field along a": 2.79, "field along c": -12.6, "mean": -2.34}}, "HSE06": {"equal_mean_free_paths": {"field along a": 0.44, "field along c": -21.8, "mean": -6.98}, "equal_relaxation_times": {"field along a": 3.18, "field along c": -10.1, "mean": -1.23}}, "r²SCAN with spin–orbit coupling": {"equal_mean_free_paths": {"field along a": 0.106, "field along c": -26.7, "mean": -8.85}, "equal_relaxation_times": {"field along a": 2.93, "field along c": -14.4, "mean": -2.86}}}, "its_mean_for_equal_paths": {"sign": "All 5 methods with a value have it negative, though they share that assumption.", "range_across_methods_1e-10_m3_C": 1.87, "as_percent_of_their_mean_size": 24.0}, "from_that_mean": {"r²SCAN": {"sign": "as of electrons", "Hall_density_1e22_per_cm3": 0.798, "Hall_density_per_atom": 0.167}, "PBEsol": {"sign": "as of electrons", "Hall_density_1e22_per_cm3": 0.821, "Hall_density_per_atom": 0.172}, "LAK": {"sign": "as of electrons", "Hall_density_1e22_per_cm3": 0.775, "Hall_density_per_atom": 0.162, "Hall_mobility_for_each_nm_of_path_cm2_V_s": 5.2}, "HSE06": {"sign": "as of electrons", "Hall_density_1e22_per_cm3": 0.895, "Hall_density_per_atom": 0.187}, "r²SCAN with spin–orbit coupling": {"sign": "as of electrons", "Hall_density_1e22_per_cm3": 0.706, "Hall_density_per_atom": 0.148}}, "by_band_in_r²SCAN_for_equal_paths": {"about": "The bands near the Fermi level, upwards in energy, but for those with next to no part. Two that a screw axis sticks together on a face of the zone count as one.", "bands": [{"percent_of_the_conductivity": 29.3, "part_of_the_mean_Hall_coefficient_1e-10_m3_C": -0.771}, {"percent_of_the_conductivity": 31.4, "part_of_the_mean_Hall_coefficient_1e-10_m3_C": -4.12}, {"percent_of_the_conductivity": 29.9, "part_of_the_mean_Hall_coefficient_1e-10_m3_C": -0.169}, {"percent_of_the_conductivity": 9.4, "part_of_the_mean_Hall_coefficient_1e-10_m3_C": -2.76}]}, "magnetoresistance": {"about": "The rise of the resistivity in a field, in % and to no finer than 0.001, for equal paths. It depends only on the field times the path. A mean is over fields and currents along x, y and z. These values have no lab check.", "transverse_mean": {"r²SCAN": {"100 T nm": 0.71, "1000 T nm": 23.0}, "PBEsol": {"100 T nm": 0.71, "1000 T nm": 23.0}, "LAK": {"100 T nm": 0.7, "1000 T nm": 23.0}, "HSE06": {"100 T nm": 0.64, "1000 T nm": 23.0}, "r²SCAN with spin–orbit coupling": {"100 T nm": 0.67, "1000 T nm": 22.0}}, "longitudinal_mean": {"r²SCAN": {"100 T nm": 0.36, "1000 T nm": 11.0}, "PBEsol": {"100 T nm": 0.36, "1000 T nm": 11.0}, "LAK": {"100 T nm": 0.33, "1000 T nm": 11.0}, "HSE06": {"100 T nm": 0.3, "1000 T nm": 11.0}, "r²SCAN with spin–orbit coupling": {"100 T nm": 0.28, "1000 T nm": 11.0}}, "in_r²SCAN_at_100_T_nm": {"field along x": {"current along x": 0.55, "current along y": 1.4, "current along z": 0.076}, "field along y": {"current along x": 1.4, "current along y": 0.53, "current along z": 0.075}, "field along z": {"current along x": 0.68, "current along y": 0.68, "current along z": 0.002}}}, "Fermi_surface": {"r²SCAN": {"rho_lambda_1e-16_ohm_m2": {"along a": 49.5, "along c": 6.57, "mean": 15.6}, "mean_speed_1e5_m_s": 8.4, "ballistic_conductance_1e15_S_m2": {"(0001)": 0.837, "(10-10)": 0.238, "(11-20)": 0.242, "(10-11)": 0.636}}, "PBEsol": {"rho_lambda_1e-16_ohm_m2": {"along a": 48.0, "along c": 6.52, "mean": 15.4}, "mean_speed_1e5_m_s": 7.82, "ballistic_conductance_1e15_S_m2": {"(0001)": 0.845, "(10-10)": 0.243, "(11-20)": 0.248, "(10-11)": 0.643}}, "LAK": {"rho_lambda_1e-16_ohm_m2": {"along a": 47.8, "along c": 6.58, "mean": 15.5}, "mean_speed_1e5_m_s": 8.52, "ballistic_conductance_1e15_S_m2": {"(0001)": 0.838, "(10-10)": 0.243, "(11-20)": 0.247, "(10-11)": 0.638}}, "HSE06": {"rho_lambda_1e-16_ohm_m2": {"along a": 53.0, "along c": 6.74, "mean": 16.1}, "mean_speed_1e5_m_s": 10.3, "ballistic_conductance_1e15_S_m2": {"(0001)": 0.816, "(10-10)": 0.229, "(11-20)": 0.233, "(10-11)": 0.618}}, "r²SCAN with spin–orbit coupling": {"rho_lambda_1e-16_ohm_m2": {"along a": 56.1, "along c": 6.5, "mean": 15.8}, "mean_speed_1e5_m_s": 7.69, "ballistic_conductance_1e15_S_m2": {"(0001)": 0.837, "(10-10)": 0.216, "(11-20)": 0.22, "(10-11)": 0.635}}}, "at_0_K": {"Hall_coefficient_1e-10_m3_C": {"r²SCAN": {"equal_mean_free_paths": {"field along a": 0.153, "field along c": -23.5, "mean": -7.72}, "equal_relaxation_times": {"field along a": 2.81, "field along c": -11.9, "mean": -2.1}}}, "largest_change_of_a_component_with_finer_meshes_and_sheets_in_r²SCAN": {"equal_mean_free_paths": {"1e-10_m3_C": 0.04, "percent_of_the_largest_component": 0.2}, "equal_relaxation_times": {"1e-10_m3_C": 0.028, "percent_of_the_largest_component": 0.2}}}, "copper_calculated_likewise": {"Hall_coefficient_at_295_K_1e-10_m3_C": {"with_the_phonons'_scattering": {"r²SCAN": -0.399, "PBEsol": -0.389, "RPBE": -0.477}, "equal_mean_free_paths": {"r²SCAN": -0.357, "PBEsol": -0.358, "LAK": -0.35, "HSE06": -0.375}, "equal_relaxation_times": {"r²SCAN": -0.452, "PBEsol": -0.453, "LAK": -0.444, "HSE06": -0.472}}, "transverse_magnetoresistance_at_100_T_nm_percent": {"r²SCAN": 0.027, "PBEsol": 0.027, "LAK": 0.027, "HSE06": 0.028}}, "structure_in_r²SCAN": {"conventional_cell": {"lengths_A": [5.7052, 5.7052, 4.4605], "angles_deg": [90.0, 90.0, 120.0]}, "primitive_vectors_A": [[5.7052, 0.0, 0.0], [-2.8526, 4.9409, 0.0], [0.0, 0.0, 4.4605]], "fractional_sites": [["Rh", 0.5, 0.0, 0.0], ["Rh", 0.0, 0.5, 0.0], ["Rh", 0.5, 0.5, 0.0], ["Pb", 0.0, 0.0, 0.0], ["Pb", 0.3333, 0.6667, 0.5], ["Pb", 0.6667, 0.3333, 0.5]]}, "notes_on_the_results": {"doubts": ["In HSE06 the program warned of a possible lower state, with a gap or unpaired spins, though true metals can get that warning too. None was searched for.", "In r²SCAN its ρλ differs 7.5-fold between directions, so a polycrystal's Hall coefficient can lie far from this mean."]}, "run_times": ["r²SCAN relaxation of the crystal, with a search for lower electronic states, in our DFT code (6 atoms): 41 s on 32 vCPUs (AMD EPYC).", "r²SCAN Fermi sheets at 295 K, with their orbits in a magnetic field, in our DFT code (6 atoms): 186 s on 16 vCPUs (AMD EPYC).", "r²SCAN Fermi sheets at 0 K, with their orbits in a magnetic field, in our DFT code, 2 runs (6 atoms): 19 to 26 s each on 16 vCPUs (AMD EPYC, Intel Xeon).", "PBEsol Fermi sheets at 295 K, with their orbits in a magnetic field, in our DFT code (6 atoms): 178 s on 16 vCPUs (Intel Xeon).", "LAK Fermi sheets at 295 K, with their orbits in a magnetic field, in our DFT code (6 atoms): 108 s on 16 vCPUs (AMD EPYC).", "HSE06 Fermi sheets at 295 K, with their orbits in a magnetic field, in our DFT code (6 atoms): 155 s on 16 vCPUs (Intel Xeon).", "r²SCAN with spin–orbit coupling Fermi sheets at 295 K, with their orbits in a magnetic field, in our DFT code (6 atoms): 69 s on 16 vCPUs (AMD EPYC)."]}